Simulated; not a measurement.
{"property": "core-level binding energies and their shifts (XPS)", "surface": "bare TiN(100)", "species": "EtOH (ethanol), adsorbed whole. Its O is bonded to 1 Ti of the surface. It donates 1 hydrogen bond.", "structure_from": "r²SCAN+rVV10 in our DFT code relaxed it, after a search with a learned potential. It's the lowest structure found in which the adsorbate stays whole, and its reactions, which may lead lower, weren't searched for. In that functional it lies at -0.90 eV from the clean slab and the free adsorbate.", "series": ["Core levels after adsorption of water and the alcohols, ROH, on bare TiN(100), changing the group R", "Core levels after adsorption of ethyl compounds, EtX, on bare TiN(100), changing the head group X", "Core levels after adsorption of EtOH on the bare (100) faces of cubic nitrides and carbides, changing the compound", "Core levels after adsorption of EtOH on the metals, nitrides and oxides that meet in selective deposition, changing the surface"], "slab": "The slab was cut from the bulk crystal, with 4 atomic layers. The lowest 2 are held at the bulk's places. Here its cell has 52 Ti, 52 N, 2 C, O and 6 H in all, on 1.16 nm², which makes 0.86 of the added species per nm².", "definition": "A binding energy is the energy that takes one electron out of that atom's core shell, with the other electrons relaxed and the nuclei held, as in the main line of an X-ray photoelectron spectrum (XPS). It counts from the Fermi level. For a shift from a gas, the clean face's work function is added. A shift is this line less the other, so that a positive one is a higher binding energy. Its initial-state part is the change in the depth of the shell's Kohn–Sham level without a hole, and its final-state part is the rest, which is negative where the hole is better screened. Satellites, multiplets and vibrations are left out.", "method": "Plane-wave PAW DFT in VASP 6.6.1, in r²SCAN, RPBE and PBEsol, all on that one structure, with a cutoff of 450 eV, real-space projectors, Gaussian smearing of 0.15 eV, a Γ-centred 3×3 mesh, and the Coulomb kernel cut off across the vacuum. The PAW files are Ti_sv, N_GW, C, O and H. Each energy is the difference of two self-consistent total energies, with and without the hole (ΔSCF). The hole is spherical and has no spin, and the rest of the core is frozen. The runs have no spin. The electron goes to the Fermi level. Our own classical correction, for a charge and its mirror image with the calculated dipole, takes out the repulsion of the hole's periodic images. Charges are Bader's, from critic2, and count the hole's own. They're only a rough guide to a shift, since a hole makes its atom's basin swell, and the border between two atoms of one element moves easily. So a species' gain of Bader electrons overstates what the hole draws from the slab, most of all where its atom is bonded to the surface. A bond here is a distance within about 0.4 Å of the sum of two covalent radii.", "scale": "The calculation gives only differences, so each functional is made to match one measured line of each element, which no shift depends on: O 1s at 539.9 eV in H2O gas (as given by Ozaki et al., 2016); C 1s at 290.84 eV in CH4 gas (as given by Wang and Chong, 2025); Ti 2p3/2 at 453.8 eV from the Fermi level in titanium (as given by the X-Ray Data Booklet); N 1s at 405.52 eV in NH3 gas (as given by Jana and Herbert, 2023).", "known_errors": "Our lab check was on faces of metals, clean and with atoms or small molecules. r²SCAN missed 19 measured shifts of the substrate's own top atoms by 0.07 eV on average, or 20% of their mean size (RPBE by 0.06 eV and PBEsol by 0.06 eV), and by 0.1 at most, and had the right sign in 15 of the 15 of 0.2 eV or more. It missed 34 binding energies by 0.20 eV on average, or 0.05% (RPBE by 0.26 eV and PBEsol by 0.27 eV), and by 0.7 at most. In a change of those from one species or surface to another it missed by 0.29 eV, or 23% of the changes' mean size. That met our own marks. It had no case like this one, with such a species on this sort of substrate, so these values' errors may be larger. The scale of Ti is set in a metallic crystal, and carries over to other materials less well. On such scales r²SCAN's binding energies of gases were off from measurements by -0.1 to +0.1 eV for Sn, -1.2 to -0.3 eV for Ti, -1.1 to -0.3 eV for Cr, +0.3 to +0.4 eV for Fe and +0.2 to +0.9 eV for Co (at most 0.3%), and no other element was tested. A distance between such a line and another element's has that error too, and shifts between like compounds should be surer. On the molecules by which we chose the PAW files, r²SCAN's shifts differed on average from those of all-electron PySCF, whose whole core relaxes, by 0.03 eV for O (2%; 8 molecules; 0.05 eV in the final-state part alone), 0.05 eV for C (1%; 10 molecules; 0.03 eV in the final-state part alone), 0.09 eV for Ti (3%; 3 molecules; 0.10 eV in the final-state part alone) and 0.04 eV for N (1%; 8 molecules; 0.02 eV in the final-state part alone). In tests on Al, Cu or Ru, a line moved by 0.02 eV on average and 0.07 at most with the holes twice as far apart, at the same coverage (6 holes, in PBEsol); by 0.01 eV on average and 0.02 at most with a finer k-mesh (6 holes, in PBEsol); by 0.04 eV on average and 0.14 at most with a cutoff of 600 eV and exact projectors (6 holes, in r²SCAN). At the top of a tall species the holes' distance moved one by 0.11 eV. No thicker slab of a metal was tested. No shift of a surface species from a free molecule was checked against measurements, and such a one also has the error of the face's vacuum level. The lines are for this coverage, and include the field of the species in the other cells. In three PBEsol tests outside metals, a quarter of the coverage moved a line by 0.14 to 0.37 eV, or 14 to 27% of the species' change to the vacuum level. A line also depends on its structure: bonds 0.02 Å shorter moved one molecule's Hf 4f by 0.22 eV.", "substrate": {"about": "Its own lines are of a hole in a supercell of 128 atoms of the bulk crystal, at the slab's calculated lattice. The scales' crystals have lattices of their own, so even a pure metal's line can differ a little from the one that sets its scale.", "binding_energy_eV": {"Ti 2p3/2": {"r²SCAN": 454.73, "RPBE": 454.75, "PBEsol": 454.76}, "N 1s": {"r²SCAN": 397.22, "RPBE": 397.22, "PBEsol": 397.43}}, "clean_face's_work_function_eV": {"r²SCAN": 2.71, "RPBE": 2.63, "PBEsol": 2.91}, "work_function_with_the_species_in_r²SCAN_eV": 2.33}, "lines": [{"line": "O 1s", "atom": "O1", "which_is": "O in EtOH, bonded to H and C, and to Ti of the surface", "atoms_like_it_with_itself": 1, "bond_lengths_ang": {"H": [0.97], "C": [1.44], "surface Ti": [2.29]}, "hydrogen_bonds": ["donated to N, 2.18 Å from the H"], "height_over_the_clean_face's_outermost_heavy_atom_ang": 2.2, "doubt": "With a hole in every cell the work function is under 2 eV, so the species probably draws too many electrons. In one such test, putting the holes twice as far apart cut those by 30%, and the line by 0.11 eV.", "binding_energy_eV": {"r²SCAN": 534.26, "RPBE": 534.12, "PBEsol": 534.12}, "shifts": [{"from": "free EtOH's O bonded to H and C", "eV": {"r²SCAN": -1.79, "RPBE": -1.98, "PBEsol": -1.81}, "initial-state_part_in_r²SCAN_eV": 1.11, "final-state_part_in_r²SCAN_eV": -2.9}], "in_r²SCAN": {"bader_charge_without_and_with_the_hole_e": [-1.24, -0.87], "species'_gain_of_bader_electrons_with_the_hole": 0.56, "correction_for_the_hole's_images_already_included_eV": -0.01}}, {"line": "C 1s", "atom": "C2", "which_is": "C in EtOH, bonded to 2 H, O and C", "atoms_like_it_with_itself": 1, "bond_lengths_ang": {"H": [1.09, 1.1], "O": [1.44], "C": [1.51]}, "height_over_the_clean_face's_outermost_heavy_atom_ang": 3.1, "doubt": "With a hole in every cell the work function is under 2 eV, so the species probably draws too many electrons. In one such test, putting the holes twice as far apart cut those by 30%, and the line by 0.11 eV.", "binding_energy_eV": {"r²SCAN": 287.97, "RPBE": 287.77, "PBEsol": 287.73}, "shifts": [{"from": "free EtOH's C bonded to 2 H, O and C", "eV": {"r²SCAN": -1.67, "RPBE": -1.86, "PBEsol": -1.72}, "initial-state_part_in_r²SCAN_eV": 0.63, "final-state_part_in_r²SCAN_eV": -2.3}], "in_r²SCAN": {"bader_charge_without_and_with_the_hole_e": [0.49, -0.63], "species'_gain_of_bader_electrons_with_the_hole": 0.59, "correction_for_the_hole's_images_already_included_eV": -0.01}}, {"line": "C 1s", "atom": "C3", "which_is": "C in EtOH, bonded to 3 H and C", "atoms_like_it_with_itself": 1, "bond_lengths_ang": {"H": [1.09, 1.09, 1.09], "C": [1.51]}, "height_over_the_clean_face's_outermost_heavy_atom_ang": 3.4, "doubt": "With a hole in every cell the work function is under 2 eV, so the species probably draws too many electrons. In one such test, putting the holes twice as far apart cut those by 30%, and the line by 0.11 eV.", "binding_energy_eV": {"r²SCAN": 286.49, "RPBE": 286.33, "PBEsol": 286.28}, "shifts": [{"from": "free EtOH's C bonded to 3 H and C", "eV": {"r²SCAN": -1.54, "RPBE": -1.76, "PBEsol": -1.58}, "initial-state_part_in_r²SCAN_eV": 0.58, "final-state_part_in_r²SCAN_eV": -2.12}], "in_r²SCAN": {"bader_charge_without_and_with_the_hole_e": [0.0, -1.17], "species'_gain_of_bader_electrons_with_the_hole": 0.59, "correction_for_the_hole's_images_already_included_eV": -0.01}}, {"line": "Ti 2p3/2", "atom": "Ti4", "which_is": "surface Ti bonded to 5 N, and to O of the species", "atoms_like_it_with_itself": 1, "bond_lengths_ang": {"N": [2.06, 2.1, 2.12, 2.13, 2.15], "species O": [2.29]}, "height_over_the_clean_face's_outermost_heavy_atom_ang": -0.1, "binding_energy_eV": {"r²SCAN": 454.89, "RPBE": 454.88, "PBEsol": 454.89}, "shifts": [{"from": "the substrate's own line", "eV": {"r²SCAN": 0.16, "RPBE": 0.13, "PBEsol": 0.13}, "initial-state_part_in_r²SCAN_eV": 0.26, "final-state_part_in_r²SCAN_eV": -0.1}], "in_r²SCAN": {"bader_charge_without_and_with_the_hole_e": [1.87, 1.49], "correction_for_the_hole's_images_already_included_eV": 0.0}}], "agreement_of_the_functionals": {"shifts_whose_sign_they_agree_on": 4, "shifts_whose_sign_they_disagree_on": 0, "their_mean_span": "0.16 eV, or 12% of the shifts' mean size"}, "clean_face's_top_atoms'_binding_energies_in_r²SCAN_eV": ["Ti bonded to 5 N, 0.2 Å deep: 454.80", "Ti bonded to 6 N, 2.2 Å deep: 454.55"], "structure": {"about": "In Å, with z along the outward normal. The atoms with lines are numbered, and the rest of the species and the slab's nearest atoms follow.", "cell_ang": [[10.77, 0.0, 0.0], [0.0, 10.77, 0.0], [0.0, 0.0, 21.0]], "atoms": ["O1 0.00 0.00 0.00", "C2 1.12 -0.09 0.90", "C3 1.39 -1.54 1.20", "Ti4 0.09 -0.31 -2.26", "H 1.60 -2.09 0.28", "H 0.52 -2.00 1.67", "H 2.24 -1.64 1.87", "H 0.88 0.46 1.81", "H 2.00 0.38 0.43", "H -0.20 0.94 -0.17", "N 0.08 -0.29 -4.32", "N 0.50 -2.37 -2.19", "N 2.17 0.13 -2.19", "N -2.00 -0.70 -2.20", "N -0.33 1.80 -2.16", "Ti 2.58 -1.95 -2.34", "Ti 0.50 -2.34 -4.34", "Ti -1.97 -0.70 -4.34", "Ti 2.14 0.13 -4.34", "Ti -0.33 1.77 -4.33", "Ti -1.58 -2.77 -2.34", "Ti 1.75 2.21 -2.34", "Ti -2.41 1.37 -2.34", "N 2.99 -4.02 -2.18", "Ti 4.23 0.54 -2.34", "Ti 0.91 -4.43 -2.34"]}, "run_times": ["the ground state of a slab in VASP, in PBEsol and then RPBE and then r²SCAN (113 atoms): 2,559 s on 16 vCPUs (AMD EPYC).", "a core hole of a slab in VASP, in PBEsol and then RPBE and then r²SCAN, 4 runs (113 atoms): 2,393 to 4,456 s each on 16 vCPUs (AMD EPYC, Intel Xeon)."]}